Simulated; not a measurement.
{"formula": "Bi2(SO4)3", "space_group": "R-3c", "property": "refractive index and optical absorption", "method": {"name": "r²SCAN by independent particles, moved to HSE06's gap, without excitons, local fields, phonons or spin–orbit coupling", "program": "dft", "known_error": "In our tests on 54 crystals with direct gaps over 1.2 eV, it missed the refractive index measured below the gap by 3% on average, while Abbe numbers were about a quarter too high, and absorption near the edge was often only half the measured."}, "notes": ["If p, d or f levels of Bi form a band edge, spin–orbit coupling mixes them, which can shrink the spread between polarisations.", "The onsets share the error of HSE06's gap. In our tests on 56 compounds of Tl, Pb or Bi, HSE06 without spin–orbit coupling missed the measured gap by 0.5 eV on average, and was usually too wide.", "The remaining notes are on the crystal's structure and ground state.", "With spin–orbit coupling a gap in r²SCAN is usually too narrow, so it needn't be nearer the real one than the gap without."], "caution": "Some of these results are doubtful; see the notes after them.", "values": {"refractive_index_at_long_wavelengths": 1.68, "electronic_permittivity": 2.81, "refractive_index_at_589_nm": 1.7, "refractive_index_at_589_nm_by_polarisation": {"across c": 1.7, "along c": 1.71}, "birefringence_at_long_wavelengths": 0.002, "birefringence_at_589_nm": 0.002, "abbe_number": 37, "onset_of_direct_absorption_at_1_per_μm_eV": 5.41, "onset_above_band_gap_eV": 0.03, "onset_of_direct_absorption_at_10_per_μm_eV": 5.86, "direct_absorption_at_589_nm_per_μm": 0, "efficiency_of_an_ideal_solar_cell_0.5_μm_thick_by_direct_absorption_percent": 0.0}, "structure": {"cell": {"a": 9.343, "c": 23.494}, "sites": [["Bi", "12c", 0, 0, 0.1424], ["S", "18e", 0.3, 0, 0.25], ["O", "36f", -0.0016, 0.2104, 0.1982], ["O", "36f", 0.016, 0.2001, 0.9184]], "relaxed_in": "r²SCAN", "starting_structure": "a calculated one from the Alexandria database"}, "ground_state": {"method": "r²SCAN", "program": "dft", "energy_above_hull_meV_per_atom": 40, "magnetic_order": "none"}, "notes_on_the_results": {"notes": ["Every transition is moved up by 0.86 eV, which makes the least direct gap 5.38 eV, as in HSE06. That is also its band gap.", "The transition across r²SCAN's least direct gap, at Γ, is allowed: its Kane energy 2|p|²/m is 2.14 eV, as a mean over polarisations (0.00 across c and 6.4 along c).", "Some polarisation reaches 1 per μm at 5.38 eV, and at 5.76 eV all of them do, a spread of 0.38 eV. By axis, it is first reached at 5.76 eV across c and 5.38 eV along c.", "Up to 12 eV, the mean ε₂, smoothed by 0.1 eV, has peaks of 3.4 at 6.5 eV, 2.5 at 7.6 eV and 3.4 at 8.7 eV.", "Spin–orbit coupling, which is left out, narrows the least direct gap by 1.21 eV, and may move the onsets by as much.", "The remaining notes are on the crystal's structure and ground state.", "The crystal lies 40 meV per atom above another structure of this formula, one from the Materials Project in space group C2/c.", "Without spin–orbit coupling, a wide gap in r²SCAN of an oxide of Bi is typically within about 10% of the measured edge of absorption."]}, "run_times": {"this_property": ["HSE06 single point with band energies (34 atoms, 2×2×2 k-mesh, bands at 1 k-point): 20 s on 16 vCPUs (AMD EPYC).", "r²SCAN single point with independent-particle optics (34 atoms, 3×3×3 k-mesh, 238 bands, k·p interpolation between the k-points): 93 s on 4 vCPUs (AMD EPYC).", "r²SCAN single point with independent-particle optics (34 atoms, 3×3×3 k-mesh, 1 k-point for the optics, 71 empty bands): 32 s on 4 vCPUs (AMD EPYC).", "Together these used 14 vCPU-minutes."]}}